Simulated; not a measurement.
{"formula": "NiCu3Zn4", "space_group": "P4/mmm", "property": "electric field gradients and quadrupole couplings", "method": {"name": "r²SCAN", "program": "our DFT code", "known_error": "In our tests on 74 crystals, none a known magnet or with a U, 83 quadrupole couplings lay typically 10% from the measured ones, but small ones can be far off, and in four salts with nearly degenerate d orbitals Fe's Mössbauer splittings were mostly 1.6 to 3 times too large."}, "notes": ["The gradients are for atoms at rest. Vzz is the tensor's principal value of largest size. A coupling is the size of eQVzz/h, for the isotope's tabulated quadrupole moment Q (Stone, IAEA, INDC(NDS)-0833, 2021). A site's number counts its element's sites in the structure's order.", "The gradient at Ni is less sure than the known error says. In our repeats of gradients over 0.3 × 10²¹ V/m² that passed our other checks, our DFT code's and VASP's sizes differed by over a quarter at 17 of 48 sites of Ni and 12 of 44 of Ir, against 4% of all others.", "The gradients are those of the magnetic state, whose order, uneven filling of the orbitals or slight distortion can give a site a gradient or an asymmetry that the structure's symmetry forbids. Where it makes a site's atoms differ, the largest is given. An NQR line leaves out the hyperfine field of that order, which would split it."], "caution": "Some of these results are doubtful; see the notes after them.", "structure": {"cell": {"a": 2.69, "c": 13.529}, "sites": [["Ni", "1a", 0, 0, 0], ["Cu", "1b", 0, 0, 0.5], ["Cu", "2g", 0, 0, 0.2456], ["Zn", "2h", 0.5, 0.5, 0.118], ["Zn", "2h", 0.5, 0.5, 0.3726]], "relaxed_in": "r²SCAN", "starting_structure": "a calculated one from the Alexandria database"}, "values": {"sites": {"Ni": {"Vzz_1e21_V_per_m2": 1.76, "asymmetry": 0.0, "isotope": "61Ni", "quadrupole_coupling_size_MHz": 6.88, "highest_NQR_line_MHz": 3.44}, "Cu1": {"Vzz_1e21_V_per_m2": 1.63, "asymmetry": 0.0, "Vzz_axis": "along c", "isotope": "63Cu", "quadrupole_coupling_size_MHz": 8.68, "highest_NQR_line_MHz": 4.34}, "Cu2": {"Vzz_1e21_V_per_m2": 1.65, "asymmetry": 0.0, "Vzz_axis": "along c", "isotope": "63Cu", "quadrupole_coupling_size_MHz": 8.79, "highest_NQR_line_MHz": 4.4}, "Zn1": {"Vzz_1e21_V_per_m2": -0.51, "asymmetry": 0.0, "isotope": "67Zn", "quadrupole_coupling_size_MHz": 1.52, "highest_NQR_line_MHz": 0.455}, "Zn2": {"Vzz_1e21_V_per_m2": -0.41, "asymmetry": 0.0, "isotope": "67Zn", "quadrupole_coupling_size_MHz": 1.2, "highest_NQR_line_MHz": 0.359}}}, "ground_state": {"method": "r²SCAN", "program": "our DFT code", "energy_above_hull_meV_per_atom": 9, "magnetic_order": "ferromagnetic", "kind_of_order_is_decided_in_this_method": false}, "notes_on_the_results": {"notes": ["By Löwdin's projections, Cu1's d orbitals hold 9.82 electrons, and dxy + dx²−y² − (dxz + dyz)/2 − dz² is 0.00, with z along the axis of Vzz; Cu2's d orbitals hold 9.82 electrons, and dxy + dx²−y² − (dxz + dyz)/2 − dz² is 0.00, with z along the axis of Vzz. These counts move charge from anions to cations, so they compare only between sites with like neighbours, and to about 0.03 electron. A positive imbalance makes Vzz more positive, but uneven p orbitals, which aren't counted, often outweigh it.", "At Ni, Zn1 and Zn2, a coarser mesh of k-points may change the gradient by up to a quarter, or by 0.04 × 10²¹ V/m² where it is small.", "The remaining notes are on the crystal's structure and ground state.", "The magnetic order is undecided, since the lowest states are too close to rank with confidence. DFT often gives a metal weak moments that the real one lacks, so this one's may not be real."]}, "run_times": {"this_property": ["Our DFT code, r²SCAN single point with electric field gradients, 2 runs (8 atoms, spin-polarised): 62 s (1,944 k-points) and 68 s (3,872 k-points) on 16 vCPUs (AMD EPYC).", "Our DFT code, r²SCAN single point (8 atoms, 900 k-points, spin-polarised): 92 s on 4 vCPUs (AMD EPYC).", "Together these used 41 vCPU-minutes."]}}